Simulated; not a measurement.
{"formula": "WCl5", "space_group": "C2/m", "property": "orbital make-up of the electronic states", "method": {"name": "r²SCAN+U+rVV10 (U = 3 eV on W), with Löwdin's projections of the states", "program": "our DFT code", "known_error": "In our tests on eleven compounds of Cr to Ni, VASP's U, which acts on other orbitals than our DFT code's, gave the d states 1 to 9 points more of the valence edge, in one made the lowest empty state another band's, and moved the d states' centre up by up to 0.4 eV and the anion's p down by up to 0.6 in the five where those were compared, while another choice of orbitals often changes a share by 10 to 60% of itself."}, "notes": ["Our DFT code projects the states on free atoms' orbitals, made orthogonal by Löwdin's method, and our own script averages over energy, so counts and shares are approximate.", "A shell's centre is the mean energy of the middle 80% of its filled states, over all its element's atoms, and its marks are the means around their 10% and 90% points. Its count includes its share of the bonds, so a formally empty shell has one too.", "Energies are from the valence-band top, and states are counted down to −17 eV. A shell may have gaps between its marks, so its centre is a mean and needn't be a level. Weight in a distant band can pull a mark far out, and the centre too.", "The U lowers the filled states of the shell that it acts on and raises the empty ones, so these figures depend on its size.", "The shares of the highest filled and the lowest empty state are means over any states that are degenerate with them. Those within 0.3 eV can differ, since a flatter band nearby can outweigh that state.", "The rest of the states lies in shells that aren't named, such as most elements' outer s, or in no orbital, as between the atoms. Most metals' empty p shells aren't projected on, so their neighbours' counts and shares take in part of that weight.", "These states are calculated without spin–orbit coupling, which would split W 5d.", "The remaining notes are on the crystal's structure and ground state.", "The magnetic orders were compared without spin–orbit coupling, which is strong on W, and can change which is lowest.", "r²SCAN+U+rVV10 can choose the wrong magnetic order, or give one to a crystal that really has none.", "A U can give moments to a compound with one d electron that really has none, as it does the metal SrVO₃, and VO₂, whose ions really pair."], "caution": "The crystal's structure or ground state is in some doubt; see the notes after the results.", "structure": {"cell": {"a": 17.27, "b": 17.712, "c": 6.023, "beta": 95.94}, "sites": [["W", "4g", 0, 0.1076, 0], ["W", "8j", 0.1666, 0.3924, 0.5641], ["Cl", "4i", 0.078, 0, 0.859], ["Cl", "4i", 0.2573, 0, 0.2434], ["Cl", "4i", 0.4096, 0, 0.628], ["Cl", "8j", 0.078, 0.0949, 0.3245], ["Cl", "8j", 0.0787, 0.1943, 0.8591], ["Cl", "8j", 0.0859, 0.4049, 0.836], ["Cl", "8j", 0.0899, 0.3056, 0.37], ["Cl", "8j", 0.2438, 0.3058, 0.7578], ["Cl", "8j", 0.2475, 0.4052, 0.2927]], "relaxed_in": "r²SCAN+U+rVV10 (U = 3 eV on W)", "starting_structure": "a calculated one from the Materials Project"}, "values": {"filled_shells": {"W 5d": {"electrons_per_atom": 4.2, "centre_eV": null, "lower_mark_eV": null, "upper_mark_eV": -1.4}, "Cl 3p": {"electrons_per_atom": 5.3, "centre_eV": -2.78, "lower_mark_eV": -4.9, "upper_mark_eV": -1.3}}, "shares_within_0.3_eV_of_the_valence_band_top_percent": {"Cl 3p": 61, "W 5d": 38, "the rest": 1}, "shares_within_0.3_eV_of_the_conduction_band_bottom_percent": {"W 5d": 64, "Cl 3p": 34, "the rest": 3}, "shares_of_the_highest_filled_state_percent": {"Cl 3p": 63, "W 5d": 35, "the rest": 1}, "shares_of_the_lowest_empty_state_percent": {"W 5d": 67, "Cl 3p": 30, "the rest": 3}, "other_spins_edge_below_the_valence_band_top_eV": 1.0, "other_spins_edge_above_the_conduction_band_bottom_eV": 0.59, "top_and_bottom_have_opposite_spins": false}, "ground_state": {"method": "r²SCAN+U+rVV10", "program": "our DFT code", "energy_above_hull_meV_per_atom": 0, "magnetic_order": "ferromagnetic"}, "notes_on_the_results": {"notes": ["Part of W 5d lies far down, among the s bands, which pull its lower mark down to −10.4 eV, and can pull its centre too, which comes out at −4.24 eV, so neither is given as a value.", "The remaining notes are on the crystal's structure and ground state.", "The electrons with a U may settle in several states, and this is the lowest that a search found in this cell.", "A U works against bonds between atoms of Mo or W, and favours moments in their place. In this crystal, atoms of Mo or W have moments, and their polyhedra share edges or faces. Not all such neighbours really bond. But if these do, their moments, their couplings and the gap may be false, and a form with shorter bonds may be more stable.", "The gap in r²SCAN+U+rVV10 may be too narrow, but a U on Mo or W can also open a gap in a crystal that is really a metal."]}, "run_times": {"this_property": ["Our DFT code, r²SCAN+U+rVV10 single point with density of states (36 atoms, 45 k-points, 250-point k-mesh for the density of states, spin-polarised): 5.5 min on 16 vCPUs (Intel Xeon)."]}}